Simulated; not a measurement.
{"formula": "LaPt3Al6", "space_group": "P2_1/m", "property": "relaxed structure and formation energy", "method": {"name": "r²SCAN", "program": "dft", "known_error": "On alloys and other crystals with few anions or none in our tests, it missed measured formation enthalpies by 0.05 eV per atom and volumes by 1.5% on average. Its competing phases and elements may have used any of our builds. Put on one zero, their energies agreed within 0.13 meV per atom in nine of ten, but about one magnetic run in fifty ended in another state."}, "notes": ["A learned potential took the relaxation's first steps, and DFT finished it. No distortion of lower symmetry was looked for, except any that an order of spins or orbitals brings, so the crystal may be unstable against one.", "The values with spin–orbit coupling rest on a further run, with no atom moved. All the others leave it out.", "The hull is built from a list of measured and predicted phases of these elements, in the same method. Most of those were relaxed by a learned potential and then loosely by DFT, which in a few left the potential's cell as it was.", "In our tests the cohesive energies of 22 transition metals missed by 0.4 eV per atom on average, and a compound carries its elements' errors in proportion.", "The states at the Fermi level are averaged over about 0.1 eV.", "A label such as Pt1 counts that element's sites, in the structure's order.", "The formation energy is relative to double hcp La, fcc Pt and fcc Al.", "Our list of phases has no other structure of this formula, so none was compared."], "structure": {"cell": {"a": 8.876, "b": 4.301, "c": 9.546, "beta": 91.94}, "sites": [["La", "2e", 0.0515, 0.25, 0.302], ["Pt", "2e", 0.179, 0.25, 0.8955], ["Pt", "2e", 0.3982, 0.25, 0.1584], ["Pt", "2e", 0.714, 0.25, 0.4793], ["Al", "2e", 0.2123, 0.25, 0.6315], ["Al", "2e", 0.4307, 0.25, 0.4248], ["Al", "2e", 0.4655, 0.25, 0.9102], ["Al", "2e", 0.6857, 0.25, 0.2074], ["Al", "2e", 0.6964, 0.25, 0.7385], ["Al", "2e", 0.8939, 0.25, 0.9682]], "relaxed_in": "r²SCAN", "before_relaxation": {"source": "a calculated one from the Alexandria database", "space_group": "P2_1/m", "cell": {"a": 8.917, "b": 4.322, "c": 9.56, "beta": 92.2}, "sites": [["La", "2e", 0.0515, 0.25, 0.3018], ["Pt", "2e", 0.1792, 0.25, 0.897], ["Pt", "2e", 0.3972, 0.25, 0.1583], ["Pt", "2e", 0.7147, 0.25, 0.4792], ["Al", "2e", 0.2063, 0.25, 0.6308], ["Al", "2e", 0.4299, 0.25, 0.426], ["Al", "2e", 0.4666, 0.25, 0.9088], ["Al", "2e", 0.6859, 0.25, 0.2069], ["Al", "2e", 0.6994, 0.25, 0.7391], ["Al", "2e", 0.8947, 0.25, 0.9664]]}}, "values": {"formation_energy_eV_per_atom": -0.971, "energy_above_hull_meV_per_atom": 79, "cohesive_energy_eV_per_atom": 5.22, "band_gap_eV": 0.0, "states_at_fermi_level_per_eV_per_atom": 0.35, "unenhanced_sommerfeld_coefficient_mJ_per_K2_per_mol_of_atoms": 0.83, "density_g_per_cm3": 8.08, "volume_Å3_per_atom": 18.21, "magnetic_order": "none", "formation_energy_with_spin_orbit_eV_per_atom": -0.965, "band_gap_with_spin_orbit_eV": 0.0, "states_at_fermi_level_with_spin_orbit_per_eV_per_atom": 0.36, "dimensions_of_bonding": 3, "is_polar": false, "nearest_neighbours_Å": {"Pt–Al": 2.46, "La–Al": 3.14}, "neighbours": {"La": "10 Al at 3.14 to 3.53 Å and 6 Pt at 3.41 to 3.61 Å", "Pt1": "7 Al at 2.54 to 2.67 Å, 1 Pt at 3.12 Å and 2 La at 3.48 Å", "Pt2": "7 Al at 2.46 to 2.58 Å, 1 Pt at 3.12 Å and 1 La at 3.41 Å", "Pt3": "7 Al at 2.48 to 2.68 Å and 3 La (1 at 3.49 and 2 at 3.61 Å)", "Al1": "3 Pt (2 at 2.49 and 1 at 2.55 Å), 3 Al (2 at 2.78 and 1 at 2.81 Å) and 3 La (2 at 3.26 and 1 at 3.41 Å)", "Al2 and Al4": "4 Pt at 2.55 to 2.68 Å, 6 Al at 2.75 to 3.12 Å and 1 La at 3.34 to 3.53 Å", "Al3": "4 Pt (1 at 2.46, 1 at 2.54 and 2 at 2.56 Å) and 5 Al (1 at 2.67, 2 at 2.75 and 2 at 2.81 Å)", "Al5": "3 Pt (1 at 2.48 and 2 at 2.52 Å), 4 Al (1 at 2.67, 1 at 2.76 and 2 at 2.86 Å) and 2 La at 3.14 Å", "Al6": "3 Pt (2 at 2.61 and 1 at 2.65 Å), 4 Al (1 at 2.76, 2 at 2.91 and 1 at 2.99 Å) and 3 La (2 at 3.41 and 1 at 3.44 Å)"}, "lowest_mixture_of_other_formulas": [{"formula": "La4Pt9Al24", "space_group": "P-1", "share_of_atoms": 0.37, "formation_energy_eV_per_atom": -0.968, "structure_is_by_analogy": true}, {"formula": "LaPt3Al5", "space_group": "Pnma", "share_of_atoms": 0.36, "formation_energy_eV_per_atom": -1.117, "structure_is_by_analogy": true}, {"formula": "La2Pt9Al16", "space_group": "Immm", "share_of_atoms": 0.27, "formation_energy_eV_per_atom": -1.076, "structure_is_by_analogy": true}], "energy_above_that_mixture_meV_per_atom": 79}, "notes_on_the_results": {"notes": ["No lower state came from starting with parallel spins."]}, "run_times": {"relaxation_and_ground_state": ["The learned potential PET-MAD, first guess at the structure, which DFT may not use (20 atoms): 12 s on 4 vCPUs (AMD EPYC).", "r²SCAN single point, 5 runs (20 atoms): from 7 s (90 k-points, light settings) to 12 s (252 k-points) on 16 vCPUs (AMD EPYC), summing to 45 s.", "r²SCAN relaxation (20 atoms, 108 k-points, 6 steps): 15 s on 16 vCPUs (AMD EPYC).", "r²SCAN single point with band energies (20 atoms, 126 k-points, bands at 192 k-points): 17 s on 16 vCPUs (AMD EPYC).", "r²SCAN single point with density of states (20 atoms, 72 k-points, 576-point k-mesh for the density of states): 14 s on 16 vCPUs (AMD EPYC).", "r²SCAN+SOC single point with density of states (20 atoms, 72 k-points, 576-point k-mesh for the density of states): 56 s on 16 vCPUs (AMD EPYC).", "Together these used 40 vCPU-minutes."]}}